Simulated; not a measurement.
{"material": "amorphous SiO₂/largely crystalline HfO₂ with an oxide layer of 75% Nb and 25% Mo", "family": "dipole layers between amorphous silica and largely crystalline hafnia", "design": {"dopant": "Mo", "codopant": "Nb", "share": 75}, "added_cations_1e14_per_cm2": {"Mo": 1.81, "Nb": 5.44}, "method": "Learned potentials made this structure. NEP89 quenched the two films, and PET-MAD relaxed them, and then, with every mass set to 25 u, melted the middle of the stack at 5000 K, held it at 3200 K for 4.5 ps, cooled it to 1400 K in 9 ps and then to 100 K, and relaxed it. r²SCAN at 500 eV (PAW, Γ point, dipole correction) then relaxed it for up to 12 steps, towards 0.12 eV/Å. Atoms tagged 0 stayed where the potentials put them, and those tagged 2 moved as one body. The undoped stacks' and crystalline oxides' values were calculated beforehand in the DFT code, with the same PAW files. A threshold shift is the vacuum step of a blank, which is the same stack with a layer of HfO₂, less this stack's.", "check_against_measurements": "This method missed its check: for six elements, differences between mean shifts were 0.32 V off, where 0.25 was allowed and predicting no change gives 0.44. That supports a large change's direction, and not its size. The other quantities are unchecked. No measured shift was compared for Mo. No measured shift was compared for Nb.", "limits": "There is no silicon channel, gate metal or fixed charge, and the layer was put at the interface by hand. The potentials have no explicit long-range electrostatics. PET-MAD's energies favour large dipoles more than r²SCAN's do, so it probably exaggerates differences between layers. The slab's free faces can set its gap. The melt's height is fixed by an assumed volume for each oxide, which the added thickness mostly repeats.", "note": "This is one small glass. Its step scatters from glass to glass by 0.6 to 1.2 V, depending on the layer, so only the mean of many is a prediction. A state's shares are as the DFT code divides it among the atoms, and another division would give other shares.", "zero_of_the_shifts": "The blank only adds HfO₂ to HfO₂, which should shift nothing, yet its vacuum step lies 0.26 ± 0.05 V from that of the stack with no layer, for an unknown cause. So the zero of these shifts is unsure by about that much, and those from the blank were mostly more negative than the measured ones. This layer's mean shift is negative from the blank and positive from the stack with no layer, so the calculation doesn't show which way it moves a threshold.", "threshold_shift_of_all_cells_V": {"mean": -0.178, "standard_error": 0.065, "cells": 124, "mean_from_the_stack_with_no_layer": 0.084}, "r2SCAN": {"vacuum_step_hafnia_less_silica_eV": -0.59, "slab_gap_eV": 2.571, "highest_filled_state_shares": {"Si": 0.0, "O": 0.95, "Hf": 0.05, "Nb": 0.0, "Mo": 0.0}, "lowest_empty_state_shares": {"Si": 0.0, "O": 0.39, "Hf": 0.03, "Nb": 0.15, "Mo": 0.43}, "threshold_shift_V": -0.651, "largest_force_left_eV_per_angstrom": 0.116, "dopants": {"Mo": {"effective_coordination_number": 4.33, "oxygen_bond_angstrom": 1.819, "share_of_its_oxygens_on_Si": 0.0, "share_of_its_oxygens_on_Hf": 0.8}, "Nb": {"effective_coordination_number": 4.76, "oxygen_bond_angstrom": 1.922, "share_of_its_oxygens_on_Si": 0.32, "share_of_its_oxygens_on_Hf": 0.48}}, "Si_O_Si_bridges": 43, "oxygens_on_one_Si": 10, "O_O_bonds": 0}, "structure_from_the_learned_potentials": {"cell_angstrom": [10.5, 10.5, 30.0], "elements": "Si Si O O O O Si Si O Si Si Si O O Si O O O O O Si Si Si O Si Si O O Si Si O Si O O O O O Si Si O O O O O O O O O O O Si O Si O O O Si O O O Si O O O O O O O O Si Si O O O O O Hf Hf Hf O O O Hf O O O O O Hf O Hf O Hf O O O O Hf O O Hf O Hf Hf Hf O O Hf Hf O Hf O O O O O Hf O O O O O Hf Hf Hf O Hf O Hf O O O O O O Hf O O O O O Hf O Hf Nb O O Nb Nb O O Nb O Nb O O O O O O O O O Mo O Nb O O O Mo O O O", "tags": "11101110100010000010101010011111000100001110011001001010010111100110010111211111121212222121212112221222111211222212111221212112221111222222112111111111111111111111111111111", "positions_angstrom": [[5.48, 0.531, 11.956], [8.172, 1.018, 9.162], [2.253, 5.722, 9.499], [2.651, 1.291, 7.198], [6.741, 10.021, 11.708], [10.482, 10.048, 12.048], [7.105, 8.434, 11.626], [8.625, 1.405, 6.089], [0.692, 7.762, 12.361], [2.862, 2.906, 7.129], [1.826, 6.92, 8.482], [10.411, 3.842, 6.039], [5.793, 7.634, 12.098], [6.499, 3.457, 7.362], [7.624, 4.631, 7.406], [4.256, 3.054, 6.208], [7.015, 5.874, 6.582], [8.949, 10.359, 5.666], [8.512, 8.098, 12.351], [7.37, 8.236, 5.541], [0.202, 0.685, 10.95], [3.783, 0.12, 7.236], [2.512, 4.215, 9.918], [3.461, 9.398, 6.205], [9.93, 8.762, 12.822], [7.291, 8.768, 8.747], [8.755, 1.414, 7.732], [6.451, 5.731, 16.713], [0.004, 3.583, 11.597], [7.74, 3.933, 10.249], [10.458, 2.0, 11.844], [4.476, 6.938, 12.715], [2.096, 7.242, 5.336], [6.136, 8.044, 7.857], [7.091, 1.838, 5.603], [3.13, 6.882, 11.784], [9.135, 4.276, 6.952], [0.604, 6.722, 5.823], [6.324, 7.329, 6.393], [3.176, 3.6, 8.587], [2.66, 1.435, 17.518], [1.656, 0.699, 10.164], [7.587, 2.358, 9.85], [7.843, 4.937, 8.97], [9.776, 2.42, 5.457], [7.418, 7.984, 10.114], [1.417, 7.945, 9.704], [1.421, 3.504, 6.622], [3.222, 7.095, 7.658], [9.068, 4.148, 11.136], [3.409, 7.758, 6.18], [8.639, 8.682, 7.788], [1.952, 7.922, 11.295], [4.869, 7.239, 5.672], [2.844, 9.279, 11.272], [10.0, 7.893, 5.558], [8.78, 8.806, 6.139], [4.368, 0.77, 10.783], [7.026, 10.352, 8.995], [6.427, 4.339, 11.123], [0.951, 4.517, 14.473], [6.035, 4.313, 19.0], [1.06, 3.705, 10.374], [5.224, 0.85, 7.012], [3.758, 9.966, 8.697], [0.42, 4.313, 12.953], [3.549, 3.84, 11.154], [0.204, 5.249, 5.202], [0.657, 6.54, 7.44], [3.119, 10.429, 10.166], [5.748, 2.313, 6.49], [9.477, 0.47, 9.929], [3.882, 10.053, 19.606], [7.38, 1.033, 14.877], [7.958, 2.503, 24.792], [8.743, 1.104, 19.492], [4.938, 4.117, 20.723], [2.205, 2.642, 19.186], [2.127, 5.927, 19.02], [4.468, 0.92, 15.681], [7.261, 7.687, 19.063], [2.708, 6.008, 24.786], [0.19, 7.824, 20.605], [10.4, 2.506, 24.735], [1.809, 3.244, 14.991], [7.96, 6.002, 24.787], [2.701, 9.507, 24.79], [10.354, 7.758, 22.778], [9.104, 7.755, 24.365], [1.097, 6.01, 21.051], [6.518, 9.503, 23.265], [3.803, 2.291, 20.315], [9.105, 0.752, 24.367], [10.192, 4.784, 15.48], [7.631, 4.25, 22.975], [0.838, 4.211, 18.991], [1.055, 9.543, 21.235], [3.852, 0.754, 24.365], [5.104, 0.753, 22.78], [7.633, 0.75, 22.979], [8.388, 4.924, 16.312], [5.104, 7.752, 22.778], [3.852, 7.756, 24.362], [3.854, 4.255, 24.367], [10.361, 0.61, 20.635], [6.529, 9.767, 21.012], [8.028, 9.841, 17.187], [1.268, 6.008, 23.259], [3.314, 2.617, 16.1], [6.258, 5.758, 21.095], [6.518, 6.002, 23.264], [7.632, 7.754, 22.977], [5.104, 4.253, 22.782], [10.355, 0.754, 22.779], [3.14, 4.679, 20.216], [10.401, 6.007, 24.732], [2.485, 9.712, 18.364], [0.336, 9.199, 17.466], [6.271, 0.925, 18.918], [2.382, 7.758, 22.971], [2.383, 0.757, 22.974], [1.236, 0.741, 19.246], [6.517, 2.5, 23.265], [7.424, 2.64, 18.99], [1.265, 9.507, 23.26], [6.242, 2.491, 21.07], [5.105, 0.697, 20.615], [10.396, 9.507, 24.734], [1.269, 2.506, 23.262], [2.707, 2.507, 24.791], [8.499, 3.63, 20.345], [10.466, 6.8, 18.68], [9.049, 6.253, 20.768], [3.113, 4.024, 17.685], [5.143, 9.503, 24.732], [9.105, 4.251, 24.362], [5.149, 2.503, 24.739], [5.15, 6.007, 24.738], [7.953, 9.503, 24.798], [2.383, 4.256, 22.975], [3.418, 8.821, 16.707], [10.242, 4.372, 20.683], [10.355, 4.252, 22.777], [7.587, 9.769, 19.278], [6.446, 2.67, 15.264], [0.806, 2.547, 21.029], [4.143, 7.653, 14.125], [7.834, 9.774, 15.388], [5.053, 3.717, 12.274], [1.751, 6.621, 17.02], [1.997, 7.979, 19.41], [2.476, 7.372, 15.282], [4.91, 5.418, 13.04], [7.55, 5.997, 19.679], [1.973, 5.793, 14.343], [6.044, 2.01, 12.233], [9.308, 9.256, 20.176], [9.382, 9.306, 14.304], [4.215, 6.327, 18.518], [4.691, 10.401, 13.214], [7.693, 2.957, 16.913], [6.184, 9.034, 15.138], [3.934, 5.915, 15.927], [10.491, 7.558, 16.987], [8.479, 5.048, 18.274], [4.228, 9.743, 14.922], [0.608, 7.722, 15.222], [5.196, 3.341, 16.628], [8.848, 7.087, 16.427], [4.828, 5.248, 17.251], [7.384, 4.057, 14.611], [2.468, 9.312, 14.511], [4.817, 3.048, 14.159]]}, "structure_after_r2SCAN": {"cell_angstrom": [10.5, 10.5, 30.0], "elements": "Si Si O O O O Si Si O Si Si Si O O Si O O O O O Si Si Si O Si Si O O Si Si O Si O O O O O Si Si O O O O O O O O O O O Si O Si O O O Si O O O Si O O O O O O O O Si Si O O O O O Hf Hf Hf O O O Hf O O O O O Hf O Hf O Hf O O O O Hf O O Hf O Hf Hf Hf O O Hf Hf O Hf O O O O O Hf O O O O O Hf Hf Hf O Hf O Hf O O O O O O Hf O O O O O Hf O Hf Nb O O Nb Nb O O Nb O Nb O O O O O O O O O Mo O Nb O O O Mo O O O", "tags": "11101110100010000010101010011111000100001110011001001010010111100110010111211111121212222121212112221222111211222212111221212112221111222222112111111111111111111111111111111", "positions_angstrom": [[5.552, 0.531, 11.926], [8.199, 1.004, 9.171], [2.243, 5.718, 9.498], [2.651, 1.291, 7.198], [6.816, 10.019, 11.68], [10.564, 10.032, 12.016], [7.18, 8.431, 11.614], [8.625, 1.405, 6.089], [0.775, 7.747, 12.35], [2.862, 2.906, 7.129], [1.826, 6.92, 8.482], [10.411, 3.842, 6.039], [5.885, 7.617, 12.082], [6.499, 3.457, 7.362], [7.624, 4.631, 7.406], [4.256, 3.054, 6.208], [7.015, 5.874, 6.582], [8.949, 10.359, 5.666], [8.594, 8.103, 12.319], [7.37, 8.236, 5.541], [0.23, 0.685, 10.933], [3.783, 0.12, 7.236], [2.546, 4.218, 9.929], [3.461, 9.398, 6.205], [10.02, 8.75, 12.796], [7.291, 8.768, 8.747], [8.755, 1.414, 7.732], [6.65, 5.775, 16.665], [0.059, 3.579, 11.608], [7.813, 3.946, 10.262], [10.428, 1.994, 11.817], [4.564, 6.935, 12.697], [2.096, 7.242, 5.336], [6.136, 8.044, 7.857], [7.091, 1.838, 5.603], [3.229, 6.902, 11.748], [9.135, 4.276, 6.952], [0.604, 6.722, 5.823], [6.324, 7.329, 6.393], [3.176, 3.6, 8.587], [2.879, 1.488, 17.492], [1.696, 0.725, 10.167], [7.68, 2.368, 9.866], [7.843, 4.937, 8.97], [9.776, 2.42, 5.457], [7.451, 7.975, 10.097], [1.46, 7.96, 9.699], [1.421, 3.504, 6.622], [3.222, 7.095, 7.658], [9.146, 4.202, 11.133], [3.409, 7.758, 6.18], [8.639, 8.682, 7.788], [2.027, 7.924, 11.282], [4.869, 7.239, 5.672], [2.89, 9.294, 11.269], [10.0, 7.893, 5.558], [8.78, 8.806, 6.139], [4.427, 0.768, 10.759], [7.026, 10.352, 8.995], [6.511, 4.354, 11.143], [1.131, 4.537, 14.452], [6.249, 4.36, 18.965], [1.111, 3.672, 10.382], [5.224, 0.85, 7.012], [3.758, 9.966, 8.697], [0.545, 4.28, 12.955], [3.612, 3.862, 11.139], [0.204, 5.249, 5.202], [0.657, 6.54, 7.44], [3.154, 10.444, 10.171], [5.748, 2.313, 6.49], [9.512, 0.427, 9.904], [4.134, 10.12, 19.534], [7.569, 1.039, 14.869], [8.217, 2.584, 24.763], [8.991, 1.16, 19.432], [5.18, 4.18, 20.695], [2.445, 2.702, 19.171], [2.355, 5.998, 19.014], [4.652, 0.94, 15.655], [7.528, 7.748, 19.041], [2.967, 6.089, 24.757], [0.419, 7.908, 20.593], [10.659, 2.587, 24.706], [2.025, 3.289, 14.966], [8.219, 6.083, 24.758], [2.96, 9.588, 24.76], [10.613, 7.84, 22.749], [9.364, 7.836, 24.336], [1.34, 6.086, 21.021], [6.777, 9.584, 23.236], [4.042, 2.353, 20.302], [9.364, 0.833, 24.338], [10.39, 4.81, 15.474], [7.89, 4.331, 22.946], [1.082, 4.279, 18.973], [1.297, 9.628, 21.206], [4.111, 0.835, 24.336], [5.363, 0.834, 22.751], [7.892, 0.832, 22.95], [8.58, 4.982, 16.284], [5.364, 7.833, 22.749], [4.111, 7.837, 24.333], [4.113, 4.336, 24.338], [10.598, 0.686, 20.616], [6.765, 9.838, 20.994], [8.189, 9.855, 17.168], [1.527, 6.089, 23.23], [3.537, 2.664, 16.073], [6.497, 5.821, 21.052], [6.777, 6.083, 23.235], [7.891, 7.835, 22.948], [5.363, 4.334, 22.753], [10.614, 0.835, 22.75], [3.384, 4.742, 20.187], [10.66, 6.088, 24.703], [2.697, 9.78, 18.345], [0.511, 9.256, 17.478], [6.508, 0.988, 18.904], [2.641, 7.84, 22.942], [2.642, 0.838, 22.944], [1.474, 0.804, 19.235], [6.776, 2.581, 23.236], [7.66, 2.703, 18.985], [1.524, 9.589, 23.231], [6.493, 2.558, 21.022], [5.338, 0.762, 20.582], [10.655, 9.589, 24.705], [1.528, 2.588, 23.233], [2.966, 2.588, 24.762], [8.75, 3.688, 20.33], [10.669, 6.852, 18.701], [9.278, 6.3, 20.762], [3.362, 4.057, 17.664], [5.402, 9.584, 24.703], [9.364, 4.333, 24.333], [5.408, 2.584, 24.71], [5.41, 6.088, 24.709], [8.212, 9.584, 24.768], [2.642, 4.337, 22.946], [3.6, 8.834, 16.688], [10.483, 4.446, 20.663], [10.614, 4.334, 22.748], [7.826, 9.836, 19.273], [6.684, 2.712, 15.24], [1.06, 2.618, 21.002], [4.284, 7.66, 14.107], [7.989, 9.772, 15.38], [5.13, 3.715, 12.26], [1.923, 6.641, 17.016], [2.21, 8.061, 19.382], [2.644, 7.39, 15.287], [4.964, 5.41, 13.027], [7.791, 6.054, 19.652], [2.113, 5.839, 14.3], [6.125, 2.007, 12.177], [9.537, 9.338, 20.192], [9.511, 9.28, 14.281], [4.429, 6.395, 18.462], [4.781, 10.404, 13.185], [7.887, 2.999, 16.876], [6.335, 9.049, 15.121], [4.124, 5.911, 15.875], [10.671, 7.609, 17.008], [8.693, 5.067, 18.242], [4.392, 9.757, 14.921], [0.788, 7.783, 15.253], [5.421, 3.38, 16.584], [9.03, 7.13, 16.429], [5.029, 5.288, 17.216], [7.621, 4.086, 14.56], [2.628, 9.312, 14.503], [5.002, 3.062, 14.152]]}, "run_times": ["melt and quench of 2 cells with the learned potential PET-MAD, 64 runs (173 atoms): 2,499 to 8,274 s each on 4 vCPUs (AMD EPYC, Intel Xeon).", "r²SCAN relaxation, 127 runs (173 atoms): 129 to 1,338 s each on 16 vCPUs (AMD EPYC, Intel Xeon).", "HSE06 single point, 4 runs (173 atoms): 445 to 1,099 s each on 16 vCPUs (AMD EPYC, Intel Xeon)."]}